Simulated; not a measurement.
{"formula": "La2InSb", "space_group": "Cmcm", "property": "electric field gradients and quadrupole couplings", "method": {"name": "r²SCAN+rVV10", "program": "dft", "known_error": "In our tests on 74 crystals, 83 quadrupole couplings of various elements lay typically 10% from the measured ones, and within 25% four times in five, though small ones can be far off."}, "notes": ["The gradients are for atoms at rest. Vzz is the tensor's principal value of largest size. A coupling is the size of eQVzz/h, for the isotope's tabulated quadrupole moment Q (Stone, IAEA, INDC(NDS)-0833, 2021). A site's number counts its element's sites in the structure's order.", "Spin–orbit coupling is left out, which can move the gradients at and beside In and Sb. In our tests it moved some heavy elements' by next to nothing, and Bi's in Bi₂Se₃ by over half."], "caution": "Some of these results are doubtful; see the notes after them.", "structure": {"cell": {"a": 4.719, "b": 25.408, "c": 4.568}, "sites": [["La", "4c", 0, 0.0636, 0.25], ["La", "4c", 0, 0.3153, 0.25], ["In", "4c", 0, 0.4623, 0.25], ["Sb", "4c", 0, 0.1885, 0.25]], "relaxed_in": "r²SCAN+rVV10", "starting_structure": "a calculated one from the Alexandria database"}, "values": {"sites": {"La1": {"Vzz_1e21_V_per_m2": 3.85, "asymmetry": 0.25, "isotope": "139La", "quadrupole_coupling_size_MHz": 19.2, "highest_NQR_line_MHz": 4.09}, "La2": {"Vzz_1e21_V_per_m2": 2.99, "asymmetry": 0.3, "isotope": "139La", "quadrupole_coupling_size_MHz": 14.9, "highest_NQR_line_MHz": 3.17}, "In": {"Vzz_1e21_V_per_m2": -9.87, "asymmetry": 0.62, "isotope": "115In", "quadrupole_coupling_size_MHz": 184, "highest_NQR_line_MHz": 29.7}, "Sb": {"Vzz_1e21_V_per_m2": -3.84, "asymmetry": 0.1, "Vzz_axis": "along b (towards a neighbouring La)", "isotope": "121Sb", "quadrupole_coupling_size_MHz": 50.4, "highest_NQR_line_MHz": 15.1}}}, "ground_state": {"method": "r²SCAN+rVV10", "program": "dft", "energy_above_hull_meV_per_atom": 37, "magnetic_order": "none"}, "notes_on_the_results": {"notes": ["By Löwdin's projections, Sb's p orbital along the axis of Vzz holds 1.30 electrons, and the two across it 1.30 each on average. These counts move charge from anions to cations, so they compare only between sites with like neighbours, and to about 0.03 electron. In our tests an imbalance of under 0.2 electron followed the gradient poorly.", "At La1, La2 and In, a coarser mesh of k-points may change the gradient by up to a quarter, or by 0.04 × 10²¹ V/m² where it is small."]}, "run_times": {"this_property": ["r²SCAN+rVV10 single point with electric field gradients, 2 runs (8 atoms): 16 s (704 k-points) and 30 s (1,440 k-points) on 16 vCPUs (AMD EPYC).", "r²SCAN+rVV10 single point (8 atoms, 324 k-points): 18 s on 16 vCPUs (AMD EPYC).", "Together these used 17 vCPU-minutes."]}}